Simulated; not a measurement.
{"formula": "C6H9NO4", "space_group": "P2_12_12_1", "property": "orbital make-up of the electronic states", "method": {"name": "r²SCAN+rVV10, with Löwdin's projections of the states", "program": "our DFT code", "known_error": "In our tests on 61 crystals, our DFT code and VASP agreed within 0.05 eV on a centre and 1 point on a share nine times in ten, but another choice of orbitals often changes a share by 10 to 60% of itself, and typically moves a centre by 0.1 eV, or by 0.3 for an early metal's d and 0.7 for a metal's p."}, "notes": ["Our DFT code projects the states on free atoms' orbitals, made orthogonal by Löwdin's method, and our own script averages over energy, so counts and shares are approximate.", "A shell's centre is the mean energy of the middle 80% of its filled states, over all its element's atoms, and its marks are the means around their 10% and 90% points. Its count includes its share of the bonds, so a formally empty shell has one too.", "What a shell has below the lowest energy that is counted, as in the 2s bands of N, O and F, is left out, so its count can be short.", "Energies are from the valence-band top, and states are counted down to −12 eV. A shell may have gaps between its marks, so its centre is a mean and needn't be a level. Weight in a distant band can pull a mark far out, and the centre too.", "The shares of the highest filled and the lowest empty state are means over any states that are degenerate with them. Those within 0.3 eV can differ, since a flatter band nearby can outweigh that state.", "The rest of the states lies in shells that aren't named, such as most elements' outer s, or in no orbital, as between the atoms.", "The remaining notes are on the crystal's structure and ground state.", "In a crystal of molecules, the gap in r²SCAN+rVV10 was typically 35 to 45% narrower than by G₀W₀ in our tests."], "values": {"filled_shells": {"C 2p": {"electrons_per_atom": 2.5, "centre_eV": -5.48, "lower_mark_eV": -9.3, "upper_mark_eV": -1.8}, "H 1s": {"electrons_per_atom": 0.6, "centre_eV": -5.61, "lower_mark_eV": -9.5, "upper_mark_eV": -1.4}, "O 2p": {"electrons_per_atom": 4.6, "centre_eV": -3.55, "lower_mark_eV": -8.1, "upper_mark_eV": -0.5}, "N 2p": {"electrons_per_atom": 3.6, "centre_eV": -4.93, "lower_mark_eV": -9.8, "upper_mark_eV": -0.6}}, "shares_within_0.3_eV_of_the_valence_band_top_percent": {"O 2p": 59, "C 2p": 25, "N 2p": 7, "H 1s": 6, "the rest": 4}, "shares_within_0.3_eV_of_the_conduction_band_bottom_percent": {"C 2p": 54, "O 2p": 18, "N 2p": 14, "H 1s": 4, "the rest": 11}, "shares_of_the_highest_filled_state_percent": {"O 2p": 64, "C 2p": 26, "H 1s": 4, "N 2p": 1, "the rest": 4}, "shares_of_the_lowest_empty_state_percent": {"C 2p": 51, "O 2p": 16, "N 2p": 12, "H 1s": 7, "the rest": 14}}, "structure": {"cell": {"a": 5.898, "b": 10.435, "c": 10.351}, "sites": [["C", "4a", 0.0095, 0.0499, 0.1885], ["C", "4a", 0.0285, 0.4271, 0.3905], ["C", "4a", 0.0958, 0.4692, 0.5282], ["C", "4a", 0.1677, 0.4792, 0.9969], ["C", "4a", 0.1826, 0.3524, 0.9267], ["C", "4a", 0.2452, 0.3583, 0.3487], ["H", "4a", 0.0181, 0.3311, 0.883], ["H", "4a", 0.0553, 0.471, 0.0799], ["H", "4a", 0.1467, 0.0236, 0.855], ["H", "4a", 0.1073, 0.384, 0.5898], ["H", "4a", 0.1311, 0.7195, 0.265], ["H", "4a", 0.2222, 0.2751, 0.9944], ["H", "4a", 0.2014, 0.1137, 0.6079], ["H", "4a", 0.2232, 0.6405, 0.7446], ["H", "4a", 0.2369, 0.2594, 0.3828], ["O", "4a", 0.0453, 0.0636, 0.9186], ["O", "4a", 0.0739, 0.5744, 0.9123], ["O", "4a", 0.1529, 0.8419, 0.1203], ["O", "4a", 0.1718, 0.0611, 0.2636], ["N", "4a", 0.1448, 0.6428, 0.3258]], "relaxed_in": "r²SCAN+rVV10", "starting_structure": "a measured one from the Crystallography Open Database"}, "ground_state": {"method": "r²SCAN+rVV10", "program": "our DFT code", "energy_above_hull_meV_per_atom": 221, "magnetic_order": "none"}, "notes_on_the_results": {"notes": ["The remaining notes are on the crystal's structure and ground state.", "Its volume ends 6% smaller than in the measured structure from which it began. The calculation leaves out thermal and zero-point expansion."]}, "run_times": {"this_property": ["Our DFT code, r²SCAN+rVV10 single point with density of states (80 atoms, 45 k-points, 360-point k-mesh for the density of states): 6.6 min on 16 vCPUs (Intel Xeon)."]}}